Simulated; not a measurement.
{"formula": "Mg4In5Ga", "space_group": "P-1", "property": "relaxed structure and formation energy", "method": {"name": "r²SCAN", "program": "dft", "known_error": "On alloys and other crystals with few anions or none in our tests, it missed measured formation enthalpies by 0.05 eV per atom and volumes by 1.5% on average. Its competing phases and elements may have used any of our builds. Put on one zero, their energies agreed within 0.13 meV per atom in nine of ten, but about one magnetic run in fifty ended in another state."}, "notes": ["A learned potential took the relaxation's first steps, and DFT finished it. No distortion of lower symmetry was looked for, except any that an order of spins or orbitals brings, so the crystal may be unstable against one.", "The hull is built from a list of measured and predicted phases of these elements, in the same method. Most of those were relaxed by a learned potential and then loosely by DFT, which in a few left the potential's cell as it was.", "The states at the Fermi level are averaged over about 0.1 eV.", "A label such as Mg1 counts that element's sites, in the structure's order.", "The formation energy is relative to hcp Mg, tetragonal In and α-Ga.", "Our list of phases has no other structure of this formula, so none was compared."], "values": {"formation_energy_eV_per_atom": -0.09, "energy_above_hull_meV_per_atom": 40, "cohesive_energy_eV_per_atom": 2.26, "band_gap_eV": 0.0, "states_at_fermi_level_per_eV_per_atom": 0.37, "unenhanced_sommerfeld_coefficient_mJ_per_K2_per_mol_of_atoms": 0.86, "density_g_per_cm3": 5.46, "volume_Å3_per_atom": 22.55, "magnetic_order": "none", "dimensions_of_bonding": 3, "is_polar": false, "nearest_neighbours_Å": {"Mg–In": 3.09, "Mg–Ga": 3.1}, "neighbours": {"Mg1": "8 In at 3.09 to 3.24 Å, 1 Ga at 3.10 Å and 3 Mg (1 at 3.21, 1 at 3.24 and 1 at 3.28 Å) [cuboctahedron]", "Mg2": "7 In at 3.11 to 3.20 Å, 2 Ga at 3.11 and 3.16 Å and 3 Mg (1 at 3.14, 1 at 3.21 and 1 at 3.28 Å) [cuboctahedron]", "In1": "4 Mg (2 at 3.14 and 2 at 3.19 Å), 6 In (2 at 3.16, 2 at 3.17 and 2 at 3.23 Å) and 2 Ga at 3.17 Å [cuboctahedron]", "In2": "7 Mg at 3.09 to 3.24 Å, 4 In (2 at 3.17, 1 at 3.18 and 1 at 3.24 Å) and 1 Ga at 3.18 Å [cuboctahedron]", "In3": "6 Mg at 3.09 to 3.20 Å, 1 Ga at 3.15 Å and 5 In at 3.16 to 3.35 Å [cuboctahedron]", "Ga": "6 Mg (2 at 3.10, 2 at 3.11 and 2 at 3.16 Å) and 6 In (2 at 3.15, 2 at 3.17 and 2 at 3.18 Å) [cuboctahedron]"}, "lowest_mixture_of_other_formulas": [{"formula": "Mg3In4", "space_group": "Cmmm", "share_of_atoms": 0.7, "formation_energy_eV_per_atom": -0.123, "structure_is_by_analogy": true}, {"formula": "MgInGa", "space_group": "F-43m", "share_of_atoms": 0.3, "formation_energy_eV_per_atom": -0.144, "structure_is_from": "Alexandria"}], "energy_above_that_mixture_meV_per_atom": 40}, "structure": {"cell": {"a": 5.439, "b": 6.332, "c": 7.138, "alpha": 76.45, "beta": 75.26, "gamma": 74.6}, "sites": [["Mg", "2i", 0.1979, 0.7955, 0.6065], ["Mg", "2i", 0.3983, 0.6053, 0.1913], ["In", "1a", 0, 0, 0], ["In", "2i", 0.2026, 0.3078, 0.602], ["In", "2i", 0.3907, 0.1087, 0.2065], ["Ga", "1c", 0, 0.5, 0]], "relaxed_in": "r²SCAN", "before_relaxation": {"source": "a calculated one from the Alexandria database", "space_group": "P-1", "cell": {"a": 5.539, "b": 6.47, "c": 7.184, "alpha": 75.7, "beta": 73.36, "gamma": 74.17}, "sites": [["Mg", "2i", 0.1985, 0.7966, 0.6072], ["Mg", "2i", 0.3988, 0.6031, 0.1916], ["In", "1a", 0, 0, 0], ["In", "2i", 0.2039, 0.3108, 0.6038], ["In", "2i", 0.3896, 0.1075, 0.204], ["Ga", "1c", 0, 0.5, 0]]}}, "notes_on_the_results": {"notes": ["The relaxed crystal is itself among the listed phases, one from Alexandria.", "No moments survive from a start with parallel spins."]}, "run_times": {"relaxation_and_ground_state": ["The learned potential PET-MAD, first guess at the structure, which DFT may not use (10 atoms): 20 s on 4 vCPUs (AMD EPYC).", "r²SCAN single point, 3 runs (10 atoms): from 9 s (168 k-points, light settings) to 45 s (168 k-points, spin-polarised, light settings) on 4 vCPUs, summing to 64 s.", "r²SCAN relaxation (10 atoms, 210 k-points, 8 steps): 16 s on 16 vCPUs (AMD EPYC).", "r²SCAN relaxation (10 atoms, 378 k-points, 6 steps): 4 s on one H100 GPU.", "r²SCAN single point with band energies (10 atoms, 210 k-points, bands at 517 k-points): 42 s on 4 vCPUs (AMD EPYC).", "Together these used 13 vCPU-minutes and 4 s of an H100."]}}